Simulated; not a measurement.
{"formula": "Cs(NH3)NH2", "space_group": "Pnma", "property": "point defect", "of": {"defect": "interstitial H"}, "method": {"name": "HSE06 supercell at one k-point, with the atoms held where r²SCAN left them after a search in PBEsol, and corrected for its size", "program": "VASP 6.6.1, with our DFT code for the band gap and the permittivities, and pydefect 0.10.1 for the correction", "known_error": "Hydrogen's levels were 0.09 eV from measured ones on average in eight semiconductors, though in wide gaps it came out deep where a shallow state is also seen."}, "notes": ["Charges from +1 to −1 were calculated, in a supercell of 128 atoms whose images lie 12.2 Å apart. There, at one mean-value k-point, away from Γ, VASP relaxed ten defect structures with PBEsol, and then, with r²SCAN, the best at each charge that the defect held. A relaxation stops, often at its first step in the second functional, once it is predicted to gain under 4 meV more in the first or 8 meV in the second, and that gain is counted. One that runs out of steps may have up to 50 meV left. The size correction (after Kumagai and Oba) uses a static permittivity of 5.5 to 9.7 by axis.", "Only its likeliest places were calculated, so a lower one may have been missed. Only the nearest neighbours are listed, so longer bonds may be left out.", "The remaining notes are on the crystal's structure and ground state.", "The gap in r²SCAN is typically 20 to 30% too narrow, by our tests."], "caution": "Some of these results are doubtful; see the notes after them.", "values": {"host_band_gap_eV": 3.93, "stable_charges": [1, -1], "transition_levels": [{"charges": "+1/-1", "above_valence_band_eV": 3.2, "below_conduction_band_eV": 0.73}]}, "structure": {"cell": {"a": 7.167, "b": 5.336, "c": 9.915}, "sites": [["Cs", "4c", 0.2205, 0.25, 0.071], ["N", "4c", 0.1426, 0.25, 0.376], ["N", "4c", 0.4945, 0.25, 0.7398], ["H", "4c", 0.1252, 0.25, 0.4784], ["H", "4c", 0.1362, 0.25, 0.756], ["H", "4c", 0.2849, 0.25, 0.3667], ["H", "8d", 0.0488, 0.5933, 0.2928]], "relaxed_in": "r²SCAN", "starting_structure": "a calculated one from the Materials Project"}, "ground_state": {"method": "r²SCAN", "program": "our DFT code", "energy_above_hull_meV_per_atom": 0, "magnetic_order": "none"}, "notes_on_the_results": {"notes": ["VASP then ran HSE06 on three of the defect's structures and on the perfect cell, with the atoms held. Those are the states that were stable in r²SCAN or might become so, and the hybrid hasn't tested any other charge. The valence-band top is the perfect cell's highest level, moved by r²SCAN's step from its k-point to the true top, and the gap of 3.9 eV is HSE06's by our DFT code.", "As the Fermi level rises through the gap, the defect's charge goes from +1 to −1. (+1/−1) lies 3.20 eV above the valence-band top and 0.73 eV below the conduction-band bottom. It takes more than one electron at once (negative U), and there the charge 0 lies 0.51 eV higher.", "Counting from the valence-band top, the study from r²SCAN's energies, in the same gap, has (+1/−1) at 3.14 eV.", "At a charge of +1, it has 1 N at 1.03 Å, and 2 H atoms have moved 1.1 Å away from it. At a charge of −1, it has 2 H at 1.55 to 1.73 Å, and one H atom has moved 1.2 Å off its site.", "HSE06 often makes so wide a gap too narrow, by a few tenths of an eV or, in the widest, by over 2 eV, so levels may lie further from one edge or both than is given, and one just inside the true gap may be missed.", "The remaining notes are on the crystal's structure and ground state.", "Learned potentials relaxed some other structures of this formula and put them higher, and DFT didn't calculate them, so one may still be lower."]}, "run_times": {"this_property": ["Our DFT code, r²SCAN single point (32 atoms, 36 k-points): 10 s on 4 vCPUs (Intel Xeon).", "Our DFT code, HSE06 single point with band energies (32 atoms, 18 k-points, bands at 2 k-points): 38 s on 16 vCPUs (AMD EPYC).", "Our DFT code, r²SCAN single point with band energies (32 atoms, 64 k-points, bands at 4 k-points): 4 s on 16 vCPUs (AMD EPYC).", "Our DFT code, r²SCAN DFPT Γ-point phonons, permittivity and Born charges with their ground state (32 atoms, 36 k-points, further k-points of its own for the field's response): 45 s on 16 vCPUs (AMD EPYC).", "pydefect, finite-size charge corrections, 12 runs: 2 to 3 s each on 4 vCPUs, summing to 28 s.", "Its runs, timed or not, include those on the perfect crystal, and the semilocal search for the defect's structures."]}}